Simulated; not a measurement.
{"formula": "Y2CTe", "space_group": "P6_3/mmc", "property": "optical response and colour of a metal", "method": {"name": "r²SCAN", "program": "dft", "known_error": "In our tests on 21 metals, its reflectance near 633 nm missed the measured one by 4 percentage points in the median, but by 19 to 28 in copper, TiN and AuAl₂, and in an earlier test by 38 in VN."}, "notes": ["The spectrum is that of independent particles, without local fields or spin–orbit coupling. The free electrons' damping isn't calculated, but taken as 0.1 eV. The transitions between bands are smeared by 0.1 eV, and their lifetimes, which would smooth peaks and dips, are left out.", "A reflectance is a flat surface's at normal incidence, and the colour is that of its mirror reflection in daylight. They and ε are means over polarisations. The film is free-standing and has that mean ε, and the sunlight is AM1.5G. The sphere is far smaller than the wavelength, and a value for a range is a mean over photon energy. The dip is the lowest clear local minimum from 390 to 750 nm, and its place is only rough."], "caution": "Some of these results are doubtful; see the notes after them.", "values": {"unscreened_plasma_energy_of_free_electrons_eV": null, "polarisation_of_plasmon_and_onset": "none, as they are those of the mean ε", "lowest_plasmon_eV": null, "interband_onset_eV": null, "reflectance_percent": {"450 nm": 26, "550 nm": 40, "633 nm": 37, "650 nm": 36}, "permittivity_at_633_nm": {"ε1": 12, "ε2": 8.1}, "dip_in_reflectance": {"wavelength_nm": 420, "reflectance_percent": 24}, "interband_ε2": {"0.5 eV": 0.42, "0.75 eV": 2.5, "1 eV": 6.2, "1.25 eV": 6.2, "1.5 eV": 6.9, "2 eV": 8.5, "3 eV": 4.8, "5 eV": 9.4}, "colour_CIELAB": {"L*": 69, "a*": -9, "b*": 15, "C*": 17}, "sunlight_absorbed_by_an_opaque_piece_percent": 65, "daylight_through_a_10_nm_film_percent": 36, "width_of_hyperbolic_range_eV": 0.0, "absorption_of_a_small_sphere_in_water_um2_per_um3": {"400 to 700 nm": 13, "700 to 1350 nm": 3.4}, "mean_interband_ε2_from_800_to_2500_nm": 4.7}, "structure": {"cell": {"a": 3.854, "c": 13.965}, "sites": [["Y", "4f", "1/3", "2/3", 0.5937], ["C", "2a", 0, 0, 0], ["Te", "2c", "1/3", "2/3", 0.25]], "relaxed_in": "r²SCAN", "starting_structure": "a calculated one from the Open Quantum Materials Database"}, "ground_state": {"method": "r²SCAN", "program": "dft", "energy_above_hull_meV_per_atom": 0, "magnetic_order": "none"}, "notes_on_the_results": {"notes": ["In this method it is a semimetal, whose few free carriers depend on how the Fermi level is smeared. Their plasma energy comes out about 1.4 eV (1.5 across c and 1.0 along c), which is too rough to count as a value, and the plasmon gets none either.", "Up to 8 eV, the mean ε₂ of the transitions between bands has local peaks of 13 at 2.3 eV and 11 at 4.6 eV. It is already over 1 at 0.3 eV, the lowest energy that is looked at, so no onset is given. But it falls under 1 higher up. Counting only energies below 5 eV, it stays there longest from 0.44 eV, and that stretch ends at 0.68 eV.", "At 633 nm, depending on the polarisation, it reflects 34% across c and 41% along c, a contrast of 7 points.", "Between 0.5 and 5 eV, a small sphere of it in water absorbs with its most prominent peak at 2.60 eV, where its cross-section for each volume is 23 μm² per μm³ and ε is 1.8 + 6.0i for the polarisation that absorbs most. By 5 eV that cross-section has risen further, to 40. The sphere's plasmon needs ε₁ near −3.5 and a small ε₂.", "From 6.55 eV to 6.86 eV, ε₁ is negative for one polarisation and positive for another, and that is the widest of several such stretches. But to count as hyperbolic it has to be larger in size than ε₂ in both, and no such range is 0.05 eV wide. Within that stretch it comes nearest at 6.76 eV, where ε is 1.2 + 8.5i across c and −1.3 + 9.9i along c."]}, "run_times": {"this_property": ["r²SCAN single point with independent-particle optics (8 atoms, 484 k-points, 71 empty bands): 26 min on 4 vCPUs (AMD EPYC)."]}}